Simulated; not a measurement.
{"series": "Hf0.5Zr0.5O2 with 4 X on cation sites and 1 cation vacancy, in a cell of 32 formula units, stress-free", "what_changes": "the element X", "about": "These values are gathered from the members' own records, and the series may have further members that aren't given here. A pair of members is compared in the methods that have both. The methods disagree on it if two put it in opposite orders, each by more than any stated margin, and it's otherwise too close to tell if one is within that margin. Signs are counted likewise. A percentage is null where the mean size is within the margin. Agreement between methods doesn't show that they're right.", "quantities": [{"quantity": "the monoclinic (P2₁/c) phase's energy over the polar phase's, in meV per formula unit", "methods_and_checks": ["DFT, from structures that the learned potential PET-MAD proposed. Each semilocal functional has its own relaxations, and any other method is a single point on those of r²SCAN+rVV10. The nearest checks against measurements follow, for r²SCAN+rVV10. The tetragonal phase's energy over the monoclinic's at 0 K, against the heats of that change in hot HfO2 and ZrO2: 28% too high on 2 values (mark 30%); the change is 98% off. This missed our marks. Whether the dopants with which one lab found a high remanent polarisation (Y, La, Sr, Ba, Nd, Sm and Er) favour polar over monoclinic HfO2, at 6.25%, more than those with a low one (Al, Ga, In, Mg, Co and Ni): 42 of 42 pairs go the right way. This met our marks. The order within either group wasn't tested. Which way HfO2's phases move with more Y, Sr, Ba, Mg or Ce, against experiment: 5 of 6 go the right way. This met our marks. The wrong one is Mg's."], "members": [{"member": "Nb", "r²SCAN+rVV10": -48.7, "r²SCAN": -63.8, "PBEsol": -64.5, "LDA": -52.1, "HSE06": -74.7}, {"member": "V", "r²SCAN+rVV10": -49.8, "r²SCAN": -59.8, "PBEsol": -65.2, "LDA": -56.0, "HSE06": -76.0}, {"member": "P", "note": "No value, as the polar phase relaxed to a structure nearer to the tetragonal phase."}], "agreement": {"margin": 2.0, "all methods": {"on_each_member's_sign": {"agree": 2, "disagree": 0}, "on_each_pair's_order": {"agree": 0, "disagree": 1}}, "r²SCAN against r²SCAN+rVV10": {"on_each_member's_sign": {"agree": 2, "disagree": 0}, "on_each_pair's_order": {"agree": 0, "disagree": 0, "too_close_to_tell": 1}, "mean_difference": -12.5, "mean_absolute_difference_as_percent_of_the_mean_size": 25.5, "mean_absolute_difference_in_changes_between_members_as_percent_of_their_mean_size": null}, "PBEsol against r²SCAN+rVV10": {"on_each_member's_sign": {"agree": 2, "disagree": 0}, "on_each_pair's_order": {"agree": 0, "disagree": 0, "too_close_to_tell": 1}, "mean_difference": -15.6, "mean_absolute_difference_as_percent_of_the_mean_size": 31.7, "mean_absolute_difference_in_changes_between_members_as_percent_of_their_mean_size": null}, "LDA against r²SCAN+rVV10": {"on_each_member's_sign": {"agree": 2, "disagree": 0}, "on_each_pair's_order": {"agree": 0, "disagree": 0, "too_close_to_tell": 1}, "mean_difference": -4.8, "mean_absolute_difference_as_percent_of_the_mean_size": 9.7, "mean_absolute_difference_in_changes_between_members_as_percent_of_their_mean_size": null}, "HSE06 against r²SCAN+rVV10": {"on_each_member's_sign": {"agree": 2, "disagree": 0}, "on_each_pair's_order": {"agree": 0, "disagree": 0, "too_close_to_tell": 1}, "mean_difference": -26.1, "mean_absolute_difference_as_percent_of_the_mean_size": 53.0, "mean_absolute_difference_in_changes_between_members_as_percent_of_their_mean_size": null}}}, {"quantity": "the tetragonal (P4₂/nmc) phase's energy over the polar phase's, in meV per formula unit", "methods_and_checks": ["DFT, from structures that the learned potential PET-MAD proposed. Each semilocal functional has its own relaxations, and any other method is a single point on those of r²SCAN+rVV10. The nearest checks against measurements follow, for r²SCAN+rVV10. The tetragonal phase's energy over the monoclinic's at 0 K, against the heats of that change in hot HfO2 and ZrO2: 28% too high on 2 values (mark 30%); the change is 98% off. This missed our marks. Whether the dopants with which one lab found a high remanent polarisation (Y, La, Sr, Ba, Nd, Sm and Er) favour polar over monoclinic HfO2, at 6.25%, more than those with a low one (Al, Ga, In, Mg, Co and Ni): 42 of 42 pairs go the right way. This met our marks. The order within either group wasn't tested. Which way HfO2's phases move with more Y, Sr, Ba, Mg or Ce, against experiment: 5 of 6 go the right way. This met our marks. The wrong one is Mg's."], "members": [{"member": "Nb", "note": "Its own record lists a doubt. The cell that is listed as tetragonal is so only on average. It has distorted with the cell's own period, and only 63% of the Hf and Zr that could have eight bonds keep them. An undistorted tetragonal phase would lie higher.", "r²SCAN+rVV10": 32.7, "r²SCAN": 32.0, "PBEsol": 30.9, "LDA": 25.5, "HSE06": 26.2}, {"member": "V", "note": "Its own record lists a doubt. The cell that is listed as tetragonal is so only on average. It has distorted with the cell's own period, and only 44% of the Hf and Zr that could have eight bonds keep them. An undistorted tetragonal phase would lie higher.", "r²SCAN+rVV10": -25.9, "r²SCAN": -23.3, "PBEsol": -24.9, "LDA": -27.9, "HSE06": -32.0}, {"member": "P", "note": "No value, as the polar phase relaxed to a structure nearer to the tetragonal phase."}], "agreement": {"margin": 2.0, "all methods": {"on_each_member's_sign": {"agree": 2, "disagree": 0}, "on_each_pair's_order": {"agree": 1, "disagree": 0}}, "r²SCAN against r²SCAN+rVV10": {"on_each_member's_sign": {"agree": 2, "disagree": 0}, "on_each_pair's_order": {"agree": 1, "disagree": 0}, "mean_difference": 0.95, "mean_absolute_difference_as_percent_of_the_mean_size": 5.6, "mean_absolute_difference_in_changes_between_members_as_percent_of_their_mean_size": 5.6}, "PBEsol against r²SCAN+rVV10": {"on_each_member's_sign": {"agree": 2, "disagree": 0}, "on_each_pair's_order": {"agree": 1, "disagree": 0}, "mean_difference": -0.4, "mean_absolute_difference_as_percent_of_the_mean_size": 4.8, "mean_absolute_difference_in_changes_between_members_as_percent_of_their_mean_size": 4.8}, "LDA against r²SCAN+rVV10": {"on_each_member's_sign": {"agree": 2, "disagree": 0}, "on_each_pair's_order": {"agree": 1, "disagree": 0}, "mean_difference": -4.6, "mean_absolute_difference_as_percent_of_the_mean_size": 15.7, "mean_absolute_difference_in_changes_between_members_as_percent_of_their_mean_size": 8.9}, "HSE06 against r²SCAN+rVV10": {"on_each_member's_sign": {"agree": 2, "disagree": 0}, "on_each_pair's_order": {"agree": 1, "disagree": 0}, "mean_difference": -6.3, "mean_absolute_difference_as_percent_of_the_mean_size": 21.5, "mean_absolute_difference_in_changes_between_members_as_percent_of_their_mean_size": 0.7}}}, {"quantity": "the polar phase's gap, in eV", "methods_and_checks": ["DFT, from structures that the learned potential PET-MAD proposed. Each semilocal functional has its own relaxations, and any other method is a single point on those of r²SCAN+rVV10. The gap counts a defect's level. The nearest checks against measurements follow. The HSE06 gap, against a film of Hf0.5Zr0.5O2: 6% too high on 1 value (mark 10%). This met our marks."], "members": [{"member": "Nb", "r²SCAN+rVV10": 3.33, "r²SCAN": 3.35, "PBEsol": 2.94, "LDA": 2.94, "HSE06": 4.42}, {"member": "V", "r²SCAN+rVV10": 2.09, "r²SCAN": 2.21, "PBEsol": 1.81, "LDA": 1.58, "HSE06": 3.23}, {"member": "P", "note": "No value, as the polar phase relaxed to a structure nearer to the tetragonal phase."}], "agreement": {"margin": 0.03, "all methods": {"on_each_member's_sign": {"agree": 2, "disagree": 0}, "on_each_pair's_order": {"agree": 1, "disagree": 0}}, "r²SCAN against r²SCAN+rVV10": {"on_each_member's_sign": {"agree": 2, "disagree": 0}, "on_each_pair's_order": {"agree": 1, "disagree": 0}, "mean_difference": 0.07, "mean_absolute_difference_as_percent_of_the_mean_size": 2.6, "mean_absolute_difference_in_changes_between_members_as_percent_of_their_mean_size": 8.1}, "PBEsol against r²SCAN+rVV10": {"on_each_member's_sign": {"agree": 2, "disagree": 0}, "on_each_pair's_order": {"agree": 1, "disagree": 0}, "mean_difference": -0.335, "mean_absolute_difference_as_percent_of_the_mean_size": 12.4, "mean_absolute_difference_in_changes_between_members_as_percent_of_their_mean_size": 8.9}, "LDA against r²SCAN+rVV10": {"on_each_member's_sign": {"agree": 2, "disagree": 0}, "on_each_pair's_order": {"agree": 1, "disagree": 0}, "mean_difference": -0.45, "mean_absolute_difference_as_percent_of_the_mean_size": 16.6, "mean_absolute_difference_in_changes_between_members_as_percent_of_their_mean_size": 9.7}, "HSE06 against r²SCAN+rVV10": {"on_each_member's_sign": {"agree": 2, "disagree": 0}, "on_each_pair's_order": {"agree": 1, "disagree": 0}, "mean_difference": 1.11, "mean_absolute_difference_as_percent_of_the_mean_size": 41.1, "mean_absolute_difference_in_changes_between_members_as_percent_of_their_mean_size": 4.0}}}, {"quantity": "the barrier to uniform reversal across the cation planes, in meV per formula unit", "methods_and_checks": ["DFT, from structures that the learned potential PET-MAD proposed. Each semilocal functional has its own relaxations, and any other method is a single point on those of r²SCAN+rVV10. A barrier is its top over the starting state, so it leaves out the larger climb from any lower structure on the way. Barriers have no measured values. The nearest checks against measurements follow, for r²SCAN+rVV10. The steepest slope of a uniform reversal's energy against its polarisation, on the route where it's least, against the coercive fields along c of (111) HfO2 films with Ce, Y or Zr: 7.7 times as large on 5 values (mark 50%). This missed our marks. Films switch by nuclei and moving walls."], "members": [{"member": "Nb", "r²SCAN+rVV10": 146.8, "r²SCAN": 158.6, "PBEsol": 148.6, "LDA": 145.4, "HSE06": 174.8}, {"member": "V", "note": "Its own record lists a doubt. In r²SCAN, the reversed state of the route across the cation planes relaxed to a structure nearer to the tetragonal phase.", "r²SCAN+rVV10": 131.4, "PBEsol": 127.1, "LDA": 115.8, "HSE06": 167.4}, {"member": "P", "note": "No value, as the polar phase relaxed to a structure nearer to the tetragonal phase."}], "agreement": {"margin": 2.0, "all methods": {"on_each_member's_sign": {"agree": 2, "disagree": 0}, "on_each_pair's_order": {"agree": 1, "disagree": 0}}, "PBEsol against r²SCAN+rVV10": {"on_each_member's_sign": {"agree": 2, "disagree": 0}, "on_each_pair's_order": {"agree": 1, "disagree": 0}, "mean_difference": -1.25, "mean_absolute_difference_as_percent_of_the_mean_size": 2.2, "mean_absolute_difference_in_changes_between_members_as_percent_of_their_mean_size": 39.6}, "LDA against r²SCAN+rVV10": {"on_each_member's_sign": {"agree": 2, "disagree": 0}, "on_each_pair's_order": {"agree": 1, "disagree": 0}, "mean_difference": -8.5, "mean_absolute_difference_as_percent_of_the_mean_size": 6.1, "mean_absolute_difference_in_changes_between_members_as_percent_of_their_mean_size": 92.2}, "HSE06 against r²SCAN+rVV10": {"on_each_member's_sign": {"agree": 2, "disagree": 0}, "on_each_pair's_order": {"agree": 1, "disagree": 0}, "mean_difference": 32.0, "mean_absolute_difference_as_percent_of_the_mean_size": 23.0, "mean_absolute_difference_in_changes_between_members_as_percent_of_their_mean_size": 51.9}}}, {"quantity": "the barrier on the lowest free path found, in meV per formula unit", "methods_and_checks": ["DFT, from structures that the learned potential PET-MAD proposed. Each semilocal functional has its own relaxations, and any other method is a single point on those of r²SCAN+rVV10. A barrier is its top over the starting state, so it leaves out the larger climb from any lower structure on the way. On a free path the rows of atoms needn't reverse in step, so its barrier depends on the cell's size. The main method is r²SCAN+rVV10. The other methods have only the saddle that is highest in the main one. Barriers have no measured values. The nearest checks against measurements follow, for r²SCAN+rVV10. The steepest slope of a uniform reversal's energy against its polarisation, on the route where it's least, against the coercive fields along c of (111) HfO2 films with Ce, Y or Zr: 7.7 times as large on 5 values (mark 50%). This missed our marks. Films switch by nuclei and moving walls."], "members": [{"member": "Nb", "r²SCAN+rVV10": 42.3, "r²SCAN": 38.0, "PBEsol": 40.8, "LDA": 41.0, "HSE06": 35.1}, {"member": "V", "note": "Not every route had a reversed state to search towards.", "r²SCAN+rVV10": 33.7, "r²SCAN": 36.4, "PBEsol": 31.8, "LDA": 30.9, "HSE06": 35.2}, {"member": "P", "note": "No value, as the polar phase relaxed to a structure nearer to the tetragonal phase."}], "agreement": {"margin": 2.0, "all methods": {"on_each_member's_sign": {"agree": 2, "disagree": 0}, "on_each_pair's_order": {"agree": 0, "disagree": 0, "too_close_to_tell": 1}}, "r²SCAN against r²SCAN+rVV10": {"on_each_member's_sign": {"agree": 2, "disagree": 0}, "on_each_pair's_order": {"agree": 0, "disagree": 0, "too_close_to_tell": 1}, "mean_difference": -0.8, "mean_absolute_difference_as_percent_of_the_mean_size": 9.2, "mean_absolute_difference_in_changes_between_members_as_percent_of_their_mean_size": 81.4}, "PBEsol against r²SCAN+rVV10": {"on_each_member's_sign": {"agree": 2, "disagree": 0}, "on_each_pair's_order": {"agree": 1, "disagree": 0}, "mean_difference": -1.7, "mean_absolute_difference_as_percent_of_the_mean_size": 4.5, "mean_absolute_difference_in_changes_between_members_as_percent_of_their_mean_size": 4.7}, "LDA against r²SCAN+rVV10": {"on_each_member's_sign": {"agree": 2, "disagree": 0}, "on_each_pair's_order": {"agree": 1, "disagree": 0}, "mean_difference": -2.05, "mean_absolute_difference_as_percent_of_the_mean_size": 5.4, "mean_absolute_difference_in_changes_between_members_as_percent_of_their_mean_size": 17.4}, "HSE06 against r²SCAN+rVV10": {"on_each_member's_sign": {"agree": 2, "disagree": 0}, "on_each_pair's_order": {"agree": 0, "disagree": 0, "too_close_to_tell": 1}, "mean_difference": -2.85, "mean_absolute_difference_as_percent_of_the_mean_size": 11.4, "mean_absolute_difference_in_changes_between_members_as_percent_of_their_mean_size": 101.2}}}, {"quantity": "the polarisation that reverses across the cation planes, in μC/cm²", "methods_and_checks": ["DFT, from structures that the learned potential PET-MAD proposed. Each semilocal functional has its own relaxations, and any other method is a single point on those of r²SCAN+rVV10. The nearest checks against measurements follow, for r²SCAN+rVV10. The polarisation by the tetragonal route, against spontaneous ones inferred from Y-doped HfO2 films: 12% off on 3 values (mark 20%). This met our marks. That polarisation, against √3 times the remanent one of (111) HfO2 films with Ce, Y or Zr: 2.1 times as large on 5 values (mark 20%); the changes are 46% off; 2 of 2 go the right way. This missed our marks. A remanent value counts only the part of a film that is polar and switches."], "members": [{"member": "Nb", "r²SCAN+rVV10": 67.1, "r²SCAN": 69.4, "PBEsol": 66.7, "LDA": 65.9}, {"member": "V", "note": "Its own record lists a doubt. In r²SCAN, the reversed state of the route across the cation planes relaxed to a structure nearer to the tetragonal phase.", "r²SCAN+rVV10": 85.2, "PBEsol": 83.9, "LDA": 80.4}, {"member": "P", "note": "No value, as the polar phase relaxed to a structure nearer to the tetragonal phase."}], "agreement": {"margin": 0.3, "all methods": {"on_each_member's_sign": {"agree": 2, "disagree": 0}, "on_each_pair's_order": {"agree": 1, "disagree": 0}}, "PBEsol against r²SCAN+rVV10": {"on_each_member's_sign": {"agree": 2, "disagree": 0}, "on_each_pair's_order": {"agree": 1, "disagree": 0}, "mean_difference": -0.85, "mean_absolute_difference_as_percent_of_the_mean_size": 1.1, "mean_absolute_difference_in_changes_between_members_as_percent_of_their_mean_size": 5.0}, "LDA against r²SCAN+rVV10": {"on_each_member's_sign": {"agree": 2, "disagree": 0}, "on_each_pair's_order": {"agree": 1, "disagree": 0}, "mean_difference": -3.0, "mean_absolute_difference_as_percent_of_the_mean_size": 3.9, "mean_absolute_difference_in_changes_between_members_as_percent_of_their_mean_size": 19.9}}}]}